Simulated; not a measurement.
{"formula": "Tl2CuF8", "space_group": "C2/m", "property": "refractive index and optical absorption", "method": {"name": "r²SCAN by independent particles, moved to HSE06's gap, without excitons, local fields, phonons or spin–orbit coupling", "program": "dft", "known_error": "We have no test on magnets, and in our tests on 54 other crystals with direct gaps over 1.2 eV, it missed the refractive index measured below the gap by 3% on average."}, "notes": ["The onsets share the error of HSE06's gap. In our tests on 44 magnetic insulators of 3d metals, HSE06 missed the measured gap, mostly an edge of absorption, by 0.7 eV on average, and was usually too wide.", "The remaining notes are on the crystal's structure and ground state.", "r²SCAN can choose the wrong magnetic order, or give one to a crystal that really has none."], "caution": "Some of these results are doubtful; see the notes after them.", "structure": {"cell": {"a": 9.142, "b": 6.893, "c": 4.754, "beta": 105.73}, "sites": [["Tl", "4i", 0.324, 0, 0.6008], ["Cu", "2a", 0, 0, 0], ["F", "4i", 0.1236, 0, 0.7508], ["F", "4i", 0.426, 0, 0.22], ["F", "8j", 0.1509, 0.1946, 0.2621]], "relaxed_in": "r²SCAN", "starting_structure": "a calculated one from the Alexandria database"}, "values": {"refractive_index_at_long_wavelengths": 1.71, "electronic_permittivity": 2.91, "refractive_index_at_589_nm": 1.75, "refractive_index_at_589_nm_by_polarisation": {"nearly perpendicular to the ab plane": 1.7, "at 7° from a": 1.77, "along b": 1.78}, "birefringence_at_long_wavelengths": 0.063, "birefringence_at_589_nm": 0.082, "abbe_number": null, "onset_of_direct_absorption_at_1_per_μm_eV": 2.97, "onset_above_band_gap_eV": 0.74, "onset_of_direct_absorption_at_10_per_μm_eV": 4.18, "direct_absorption_at_589_nm_per_μm": 0, "efficiency_of_an_ideal_solar_cell_0.5_μm_thick_by_direct_absorption_percent": 4.4}, "ground_state": {"method": "r²SCAN", "program": "dft", "energy_above_hull_meV_per_atom": 20, "magnetic_order": "antiferromagnetic"}, "notes_on_the_results": {"notes": ["Every transition is moved up by 2.22 eV, which makes the least direct gap 2.67 eV, as in HSE06. The band gap in HSE06 is 2.23 eV, and without phonons nothing is absorbed between the two.", "The transition across r²SCAN's least direct gap is forbidden or nearly so: its Kane energy 2|p|²/m is under 0.01 eV. The first transition at that point whose mean Kane energy is 1 eV or more lies 2.91 eV higher.", "Direct absorption that is under 1 per μm, but can still matter in a thick piece, begins at the least direct gap of 2.67 eV.", "Some polarisation reaches 1 per μm at 2.82 eV, and at 4.05 eV all of them do, a spread of 1.23 eV. The first polarisation lies along b and the last at 29° from a, 90° apart.", "Up to 10 eV, the mean ε₂, smoothed by 0.1 eV, has 5 peaks, of which the lowest in energy and the most prominent are 0.48 at 3.5 eV, 1.0 at 4.9 eV, 2.2 at 6.7 eV and 1.9 at 8.2 eV.", "The mean index rises by 0.0440 from 656 to 486 nm, for an Abbe number of 17.1, which doesn't count, since the crystal absorbs at or near those wavelengths.", "Sunlight (AM1.5G) offers 10.0 mA/cm² above the band gap of 2.23 eV, of which a film 500 nm thick on a mirror, with no reflection at its front, absorbs 2.5 by direct transitions. With only the radiative loss of a perfect absorber with that gap, a film's efficiency would be 4.4%. With so indirect a gap a real film also absorbs with a phonon's help, as silicon does, and could be far more efficient. That is as uncertain as the absorption near the edge.", "The shift exceeds the gap that it corrects, so the strength of the absorption near the edge is uncertain. Where that absorption is strong, the index is uncertain too, even at long wavelengths. In a magnet one shift for all transitions is crude, and those within an ion's own shell, which colour many such crystals, are missing. If p, d or f levels of Tl form a band edge, spin–orbit coupling mixes them, which can brighten a weak or forbidden transition, though not one that parity forbids, and can shrink the spread between polarisations.", "The remaining notes are on the crystal's structure and ground state.", "Without a U, the gap in r²SCAN of a compound with moments on an open d shell can be several times too narrow."]}, "run_times": {"this_property": ["HSE06 single point with band energies (22 atoms, 36 k-points, bands at 3 k-points, spin-polarised): 81 s on 16 vCPUs (Intel Xeon).", "r²SCAN single point with independent-particle optics (22 atoms, 144 k-points, 165 bands, k·p interpolation between the k-points, spin-polarised): 52 s on 16 vCPUs (AMD EPYC).", "r²SCAN single point with independent-particle optics (22 atoms, 144 k-points, 1 k-point for the optics, 26 empty bands, spin-polarised): 24 s on 16 vCPUs (AMD EPYC).", "Together these used 42 vCPU-minutes."]}}